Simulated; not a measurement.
{"formula": "PbMoO4", "space_group": "I4_1/a", "property": "a first look at the phonon spectrum and its stability", "method": {"name": "harmonic phonons in a learned potential, starting from the crystal as relaxed in r²SCAN", "program": "the learned potential PET-OMat", "settings": {"potential": "PET-OMat"}, "run_in": "PET-OMat", "by_quantity": ["standard entropy: PET-OMat, harmonic, on a structure that the potential relaxed and DFT didn't, at 298 K", "heat capacity: PET-OMat, harmonic, at constant volume, on a structure that the potential relaxed and DFT didn't, at 298 K", "highest phonon at Γ without LO–TO splitting: PET-OMat, harmonic, on a structure that the potential relaxed and DFT didn't"], "in_general": "The potential, and not DFT, relaxes the crystal. Force constants come from moving each atom in a supercell. A potential has no electric fields or spins, so the LO–TO splitting is missing. In PET-MAD, 14 of 217 non-magnetic crystals known at room temperature have imaginary modes, and nine in ten of the stable ones' entropies lie within 8% of measured ones (CRC Handbook; Robie and Hemingway, 1995). The potential gives the forces, and no DFT is run. Our own scripts relax the crystal, and find the force constants and frequencies at the calculated wavevectors. phonopy interpolates, and the scripts sum over its modes."}, "notes": ["Dispersion: every mode's frequency in cm⁻¹ along three lines from Γ, in the reciprocal axes of the conventional cell, up to the wave that doubles the primitive cell. A point with * is interpolated."], "caution": "Some of these results are doubtful; see the notes after them.", "structure": {"origin_choice": 2, "cell": {"a": 5.455, "c": 12.067}, "sites": [["Pb", "4a", 0, 0.25, 0.125], ["Mo", "4b", 0, 0.25, 0.625], ["O", "16f", 0.1385, 0.0165, 0.7063]], "relaxed_in": "r²SCAN", "starting_structure": "a measured one from the Crystallography Open Database"}, "values": {"has_no_imaginary_phonon_by_a_learned_potential": true, "lowest_optical_phonon_at_Γ_(negative_if_imaginary)_by_a_learned_potential_in_cm⁻¹": 51, "highest_phonon_at_Γ_without_the_LO_shift_by_a_learned_potential_in_cm⁻¹": 805, "lowest_phonon_among_the_waves_that_double_the_cell_(negative_if_imaginary)_by_a_learned_potential_in_cm⁻¹": 36, "most_imaginary_phonon_(negative_or_0_if_there_is_none)_by_a_learned_potential_in_cm⁻¹": 0, "top_of_the_phonon_spectrum_by_a_learned_potential_in_cm⁻¹": 822, "mean_phonon_frequency_by_a_learned_potential_in_cm⁻¹": 302, "ratio_of_the_lowest_phonon_gap's_upper_edge_to_its_lower_(1_if_there_is_no_gap)_by_a_learned_potential": 1.11, "zero-point_energy_by_a_learned_potential_in_meV_per_atom": 56.2, "vibrational_entropy_at_298_K_by_a_learned_potential_in_J/(K·mol_of_atoms)": 28.7, "harmonic_heat_capacity_at_298_K_by_a_learned_potential_in_J/(K·mol_of_atoms)": 20.0}, "notes_on_the_results": {"notes": ["Harmonic phonons in the learned potential PET-OMat, which learned PBE, from moving each atom in a supercell at least 11 Å across. The potential itself relaxed the crystal, to 15.52 Å³ per atom, and every value here is for that structure, which DFT didn't relax. The potential has no electric fields, so a polar insulator's LO–TO splitting is missing, and the top of its spectrum may be too low. PET-OMat learned the oxides and fluorides of Mo with a Hubbard U.", "Stability: no mode is imaginary at the wavevectors that were calculated. Between them the interpolation dips to 20i cm⁻¹ in a few modes, which is probably its own error.", "At Γ the optical modes are at 51, 52 (×2), 54, 68 (×2), 76, 101 (×2), 110 (×2), 165, 182 (×2), 206, 243, 284 (×2), 297, 300, 336, 338 (×2), 355, 364, 690 (×2), 695, 699 (×2), 720, 796 and 805 cm⁻¹. The whole spectrum's top is 822 cm⁻¹.", "On the zone's boundary, where a wave doubles the cell, the lowest mode at each point is 36 cm⁻¹ at q = (0, 0, 1), 37 cm⁻¹ at q = (1/2, 0, 1/2) and 38 cm⁻¹ at q = (1/2, 1/2, 0). The softest has 76% of its kinetic energy on Pb, 13% on O and 10% on Mo, and moves the atoms mostly perpendicular to c. Pb moves furthest. Here q is in the reciprocal axes of the conventional cell.", "Branches, with each element's share of their kinetic energy: 18 from 0 to 211 cm⁻¹ (45% O, 33% Pb, 22% Mo); 10 from 235 to 372 cm⁻¹ (93% O); 8 from 673 to 822 cm⁻¹ (83% O, 17% Mo). The widest gap between them spans 301 cm⁻¹. The lowest gap runs from 211 to 235 cm⁻¹, and the frequency of its upper edge is 1.11 times that of its lower edge.", "The mean frequency is 302 cm⁻¹. By element it is 59 for Pb, 261 for Mo and 374 for O. At 298 K the root-mean-square displacement along one axis, averaged over all directions, is 0.149 Å for Pb, 0.154 Å for Mo and 0.172 Å for O. No displacement here counts as a value, and each may be far off, since they rest on the longest waves, which the interpolation makes too soft.", "The zero-point energy is 56.2 meV per atom, and the vibrational free energy, with it, is 8 meV per atom at 298 K, −108 at 600 K and −317 at 1000 K. At 298 K the entropy is 28.7 and the heat capacity at constant volume 20.0 J/(K·mol of atoms), which is 80% of 3R. These leave out anharmonicity, thermal expansion and any part of the electrons or spins.", "Along (ζ, 0, 0), ζ = 0: 0 (×3), 51, 52 (×2), 54, 68 (×2), 76, 101 (×2), 110 (×2), 165, 182 (×2), 206, 243, 284 (×2), 297, 300, 336, 338 (×2), 355, 364, 690 (×2), 695, 699 (×2), 720, 796, 805; ζ = 1/2*: 29, 44, 47, 52, 58, 71, 74, 85, 92, 106, 113, 116, 145, 156, 163, 171, 179, 198, 266, 276, 282, 293, 295, 327, 337, 341, 345, 355, 680, 688, 706, 709, 734, 800, 800, 821; ζ = 1: 36 (×2), 43 (×2), 73 (×2), 78 (×2), 91 (×2), 102 (×2), 133 (×2), 159 (×2), 164 (×2), 271 (×2), 300 (×2), 320 (×2), 350 (×2), 354 (×2), 688 (×2), 701 (×2), 771 (×2), 810 (×2).", "Along (ζ, ζ, 0), ζ = 0: as above; ζ = 1/4*: 20, 30, 35, 41, 57, 59, 67, 78, 85, 100, 101, 117, 127, 159, 164, 169, 185, 208, 241, 274, 278, 293, 306, 328, 334, 339, 345, 371, 690, 695, 705, 714, 715, 750, 797, 816; ζ = 1/2: 38 (×2), 56 (×2), 66 (×2), 71 (×2), 93 (×2), 108 (×2), 146 (×2), 158 (×2), 175 (×2), 263 (×2), 295 (×2), 328 (×2), 335 (×2), 355 (×2), 697 (×2), 706 (×2), 757 (×2), 800 (×2).", "Along (0, 0, ζ), ζ = 0: as above; ζ = 1/2*: 23 (×2), 46 (×2), 53, 63, 70 (×2), 87, 93, 94 (×2), 122 (×2), 158, 175 (×2), 189, 265, 275 (×2), 307, 310, 325, 346 (×2), 352, 363, 688 (×2), 701 (×2), 735, 738, 803, 813; ζ = 1: 36 (×2), 43 (×2), 73 (×2), 78 (×2), 91 (×2), 102 (×2), 133 (×2), 159 (×2), 164 (×2), 271 (×2), 300 (×2), 320 (×2), 350 (×2), 354 (×2), 688 (×2), 701 (×2), 771 (×2), 810 (×2)."], "on_the_method": {"caveats": ["Stability: no mode is imaginary at the wavevectors that were calculated. Between them the interpolation dips to 20i cm⁻¹ in a few modes, which is probably its own error."]}}, "run_times": {"this_calculation": ["The learned potential PET-OMat, relaxation, and finite-displacement phonons in a supercell (96 atoms, 72 displacements): 29 s on 4 vCPUs (AMD EPYC).", "phonopy, phonon spectrum and thermal properties from given force constants (12 atoms): 3 s on 4 vCPUs (AMD EPYC).", "phonopy, phonon dispersion from given force constants (12 atoms): 3 s on 4 vCPUs (AMD EPYC).", "Together these used 2.3 vCPU-minutes."]}}